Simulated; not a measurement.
{"formula": "Li5GaGe2O8", "space_group": "P2_1", "property": "relaxed structure and formation energy", "method": {"name": "r²SCAN", "program": "dft", "known_error": "On oxides and halides in our tests, it missed measured formation enthalpies by 0.07 eV per atom and volumes by 1% on average. Its competing phases and elements may have used any of our builds. Put on one zero, their energies agreed within 0.13 meV per atom in nine of ten, but about one magnetic run in fifty ended in another state."}, "notes": ["A learned potential took the relaxation's first steps, and DFT finished it. No distortion of lower symmetry was looked for, except any that an order of spins or orbitals brings, so the crystal may be unstable against one.", "The hull is built from a list of measured and predicted phases of these elements, in the same method. Most of those were relaxed by a learned potential and then loosely by DFT, which in a few left the potential's cell as it was.", "A label such as Li1 counts that element's sites, in the structure's order.", "The formation energy is relative to bcc Li, α-Ga, diamond Ge and O₂ molecules.", "Our list of phases has no other structure of this formula, so none was compared.", "The relaxed crystal is itself among the listed phases, one from the Materials Project.", "The gap in r²SCAN is typically 20 to 30% too narrow, by our tests."], "structure": {"cell": {"a": 5.07, "b": 10.696, "c": 6.365, "beta": 90.24}, "sites": [["Li", "2a", 0.0436, 0, 0.4805], ["Li", "2a", 0.0587, 0.2386, 0.2562], ["Li", "2a", 0.0675, 0.2437, 0.7472], ["Li", "2a", 0.4309, 0.9066, 0.2374], ["Li", "2a", 0.4332, 0.1605, 0.9988], ["Ga", "2a", 0.4323, 0.9119, 0.7427], ["Ge", "2a", 0.0555, 0.4937, 0.9973], ["Ge", "2a", 0.4207, 0.6665, 0.4839], ["O", "2a", 0.0455, 0.9131, 0.2227], ["O", "2a", 0.045, 0.1468, 0.0025], ["O", "2a", 0.0658, 0.9147, 0.7714], ["O", "2a", 0.0812, 0.6641, 0.5002], ["O", "2a", 0.411, 0.4842, 0.0248], ["O", "2a", 0.4545, 0.2402, 0.7338], ["O", "2a", 0.4637, 0.0077, 0.5003], ["O", "2a", 0.4581, 0.2477, 0.2845]], "relaxed_in": "r²SCAN", "before_relaxation": {"source": "a calculated one from the Materials Project", "space_group": "P2_1", "cell": {"a": 5.126, "b": 10.872, "c": 6.466, "beta": 90.19}, "sites": [["Li", "2a", 0.0334, 0, 0.4871], ["Li", "2a", 0.0627, 0.2395, 0.2524], ["Li", "2a", 0.0673, 0.2441, 0.7455], ["Li", "2a", 0.4281, 0.9107, 0.2453], ["Li", "2a", 0.4472, 0.1639, 0.9948], ["Ga", "2a", 0.4276, 0.9147, 0.7477], ["Ge", "2a", 0.0581, 0.4953, 0.9926], ["Ge", "2a", 0.4198, 0.6694, 0.4861], ["O", "2a", 0.0405, 0.9151, 0.227], ["O", "2a", 0.0418, 0.1474, 0.0003], ["O", "2a", 0.0605, 0.9155, 0.7755], ["O", "2a", 0.0814, 0.6657, 0.5032], ["O", "2a", 0.4156, 0.486, 0.0192], ["O", "2a", 0.4549, 0.2442, 0.7291], ["O", "2a", 0.4613, 0.0108, 0.5057], ["O", "2a", 0.463, 0.2504, 0.2798]]}}, "values": {"formation_energy_eV_per_atom": -2.138, "energy_above_hull_meV_per_atom": 20, "cohesive_energy_eV_per_atom": 4.71, "band_gap_eV": 3.85, "gap_is_direct": true, "least_direct_gap_eV": 3.85, "density_g_per_cm3": 3.63, "volume_Å3_per_atom": 10.79, "magnetic_order": "none", "dimensions_of_bonding": 3, "is_polar": true, "nearest_neighbours_Å": {"Ge–O": 1.72, "Ga–O": 1.85, "Li–O": 1.87}, "neighbours": {"Li1, Li4 and Li5": "4 O at 1.87 to 2.13 Å [LiO₄, with angles of 85 to 126°]", "Li2 and Li3": "4 O at 1.88 to 2.03 Å [LiO₄ tetrahedron, angles 95 to 118°]", "Ga": "4 O (2 at 1.85, 1 at 1.86 and 1 at 1.87 Å) [GaO₄ tetrahedron, angles 99 to 115°]", "Ge1 and Ge2": "4 O at 1.72 to 1.82 Å [GeO₄ tetrahedron, angles 104 to 115°]", "O1, O2, O4 and O6": "1 Ge at 1.72 to 1.73 Å and 3 Li at 1.87 to 1.97 Å", "O3, O5, O7 and O8": "1 Ge at 1.80 to 1.82 Å, 1 Ga at 1.85 to 1.87 Å and 2 Li at 1.99 to 2.13 Å"}, "shortest_distances_of_other_pairs_Å": {"Li–Li": 2.6, "Li–Ga": 2.74, "Li–Ge": 2.96, "Ga–Ge": 3.1}, "lowest_mixture_of_other_formulas": [{"formula": "Li3GaGeO5", "space_group": "Pna2_1", "share_of_atoms": 0.625, "formation_energy_eV_per_atom": -2.172, "structure_is_from": "the Materials Project"}, {"formula": "Li2GeO3", "space_group": "C2/c", "share_of_atoms": 0.375, "formation_energy_eV_per_atom": -2.133, "structure_is_by_analogy": true}], "energy_above_that_mixture_meV_per_atom": 20}, "notes_on_the_results": {"notes": ["Through its 4 O, each Li shares edges with 1 to 2 Li and 0 to 1 Ga, and corners with 2 to 6 Li (Li–O–Li 99 to 116°), 0 to 2 Ga and 4 Ge. Through its 4 O, Ga shares an edge with 1 Li, and corners with 6 Li and 4 Ge. Through its 4 O, each Ge shares corners with 10 Li and 2 Ga.", "The Li₂GeO₃ in the mixture lies 5 meV per atom below a measured form, which is in space group Cmc2_1 (COD 8103600).", "No moments survive from a start with parallel spins.", "The band gap is direct, at Γ."]}, "run_times": {"relaxation_and_ground_state": ["The learned potential PET-MAD, first guess at the structure, which DFT may not use (32 atoms): 14 s on 4 vCPUs (AMD EPYC).", "r²SCAN single point, 2 runs (32 atoms): 44 s (36 k-points, spin-polarised) and 62 s (120 k-points) on 4 vCPUs (Intel Xeon).", "r²SCAN relaxation (32 atoms, 36 k-points, 5 steps): 51 s on 4 vCPUs (Intel Xeon Platinum 8488C).", "r²SCAN single point with band energies, 2 runs (32 atoms, 36 k-points): 40 s (bands at 5 k-points) and 87 s (bands at 88 k-points) on 4 vCPUs (AMD EPYC).", "Together these used 20 vCPU-minutes."]}}